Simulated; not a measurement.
{"formula": "CeIr3Si2", "space_group": "Imma", "property": "orbital make-up of the electronic states", "method": {"name": "r²SCAN, with Löwdin's projections of the states", "program": "our DFT code", "known_error": "In our tests on 61 crystals, our DFT code and VASP agreed within 0.05 eV on a centre and 1 point on a share nine times in ten, but another choice of orbitals often changes a share by 10 to 60% of itself, and typically moves a centre by 0.1 eV, or by 0.3 for an early metal's d and 0.7 for a metal's p."}, "notes": ["Our DFT code projects the states on free atoms' orbitals, made orthogonal by Löwdin's method, and our own script averages over energy, so counts and shares are approximate.", "A shell's centre is the mean energy of the middle 80% of its filled states, over all its element's atoms, and its marks are the means around their 10% and 90% points. Its count includes its share of the bonds, so a formally empty shell has one too.", "Energies are from the Fermi level, and states are counted down to −12 eV, or −17 for Ce 5d and Si 3p. A shell may have gaps between its marks, so its centre is a mean and needn't be a level. Weight in a distant band can pull a mark far out, and the centre too.", "Densities of states are of both spins, and are converged to about 5%, except beside narrow peaks and in dips. Those at the Fermi level are averaged over about 0.1 eV, so beside a steep edge they take in its tail.", "The rest of the states lies in shells that aren't named, such as most elements' outer s, or in no orbital, as between the atoms. Most metals' empty p shells aren't projected on, so their neighbours' counts and shares take in part of that weight.", "The d shell of Ce is wide enough to take in part of the neighbours' states, so its weight in the filled states and at the Fermi level can be too high.", "These states are calculated without spin–orbit coupling, which would split Ce 4f and Ir 5d.", "The remaining notes are on the crystal's structure and ground state.", "r²SCAN leaves the 4f electron of trivalent Ce at the Fermi level, which can make an insulator a metal. A partly filled 4f shell has several states in r²SCAN, and a calculation can end in one that is up to 0.1 eV per atom above the lowest.", "r²SCAN can give a metal moments that are too large, or that the real one lacks, and can choose the wrong order."], "caution": "The crystal's structure or ground state is in some doubt; see the notes after the results.", "structure": {"cell": {"a": 7.176, "b": 9.754, "c": 5.615}, "sites": [["Ce", "4e", 0, 0.25, 0.7186], ["Ir", "4c", 0.25, 0.25, 0.25], ["Ir", "8f", 0.2813, 0, 0], ["Si", "8h", 0, 0.079, 0.2]], "relaxed_in": "r²SCAN", "starting_structure": "a measured one from the Crystallography Open Database"}, "values": {"filled_shells": {"Ce 5d": {"electrons_per_atom": 2.2, "centre_eV": -3.25, "lower_mark_eV": -7.7, "upper_mark_eV": -0.7}, "Ce 4f": {"electrons_per_atom": 1.2, "centre_eV": -0.52, "lower_mark_eV": -2.8, "upper_mark_eV": 0.0}, "Ir 5d": {"electrons_per_atom": 8.0, "centre_eV": -3.47, "lower_mark_eV": -6.4, "upper_mark_eV": -1.4}, "Si 3p": {"electrons_per_atom": 2.7, "centre_eV": -4.9, "lower_mark_eV": -7.9, "upper_mark_eV": -1.4}}, "states_at_the_fermi_level_per_eV_per_atom": 0.53, "mean_states_per_eV_per_atom_in_ranges_from_the_fermi_level": {"−1.5 to 0 eV": 0.58, "−0.3 to 0 eV": 0.59, "0 to 0.3 eV": 0.27, "0 to 1.5 eV": 1.16}, "shares_at_the_fermi_level_percent": {"Ce 4f": 67, "Ir 5d": 14, "Ce 5d": 6, "Si 3p": 5, "the rest": 7}, "states_at_the_fermi_level_per_eV_per_atom_of_its_element": {"Ce 5d": 0.21, "Ce 4f": 2.14, "Ir 5d": 0.15, "Si 3p": 0.075}}, "ground_state": {"method": "r²SCAN", "program": "our DFT code", "energy_above_hull_meV_per_atom": 27, "magnetic_order": "ferromagnetic", "kind_of_order_is_decided_in_this_method": false}, "notes_on_the_results": {"notes": ["Within 1.5 eV of the Fermi level the density of states, per eV and atom and averaged over about 0.1 eV, is highest (3.42) at the upper end of that range. Within 1.5 eV of the Fermi level it is lowest (0.23) at +0.20 eV.", "The remaining notes are on the crystal's structure and ground state.", "Learned potentials relaxed some other structures of this formula and put them higher, and DFT didn't calculate them, so one may still be lower.", "The magnetic order is undecided, since the lowest states are too close to rank with confidence."]}, "run_times": {"this_property": ["Our DFT code, r²SCAN single point with density of states (24 atoms, 144 k-points, 800-point k-mesh for the density of states, spin-polarised): 9.8 min on 16 vCPUs (AMD EPYC)."]}}